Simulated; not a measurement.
{"material": "amorphous Hf₀.₈Si₀.₂O₂ on 4H-SiC", "family": "amorphous insulators on GaN and silicon carbide", "design": {"channel": "4H-SiC", "host": "Hf", "guest": "Si", "share": 0.2, "nitrogen": 0}, "what": "one periodic stack of amorphous Hf₀.₈Si₀.₂O₂ and 4H-SiC(0001), with two interfaces", "formula": "Hf24C120H24O72Si126", "method": "Quenched from the melt with the learned potential PET-MAD, and partly relaxed in r²SCAN with the channel's inner planes held. The barriers use this stack's line-up, HSE06 edges for the channel, and dielectric-dependent PBE0 edges for the vibrating glass. The channel is two mirrored halves, whose backs are capped with hydrogen and face each other across a gap.", "check_against_measurements": {"summary": "Barriers for holes were compared with 18 photoemission values from three groups, mostly of simple oxides on GaN. A change of insulator within one group's values was 0.63 eV off, against 1.03 eV for predicting no change, but among the metal oxides alone it was hardly better than predicting no change. Barriers for electrons failed the same check (1.6 eV off, no better than no change), and oxynitrides, the interface's own dipole and the other properties are unchecked.", "properties": {"barrier for holes": {"bar": "missed, with an error in a change of 0.63 eV, where 0.5 was allowed and predicting no change gives 1.03", "least_change_taken_as_resolved": "0.65 eV"}}, "failed": {"barrier for electrons": "an error in a change of 1.63 eV, against a bar of 0.50 and 1.60 for predicting no change"}}, "known_limit": "Against 12 measured cases on GaN and SiC, ten of this method's conduction edges were within about 0.8 eV, as often high as low. MgO's was about 3 eV too low, and that of an oxide of Al and Ti 1.5 eV too high. So a change in the barrier for electrons between insulators was no better than predicting none.", "caveats": ["By our own rule, a cell is partly crystallised if its cations' strongest Bragg peak is over half a perfect crystal's. Glassy ones have 0.15 to 0.4 of it, and some lie between.", "The hybrid's gaps of these glasses can miss those of real films by about 2 eV either way. Silica's is 9.9 eV against a measured 8.9 (Afanas'ev and Stesmans, 2000), and MgO's barriers on GaN are 2.3 eV for holes and 0.1 for electrons, against a measured 1.2 and 2.8 (Supardan and colleagues, 2019)."], "against_photoemission": "This very pair wasn't compared. In the check's HfO₂ on 4H-SiC, the insulator's conduction edge over the channel's valence edge is 0.23 eV above one group's measured value, and the barrier for holes is 0.57 eV above one group's measured value. This design may miss by another amount.", "quench_ps": 13.8, "partly_crystallised": false, "strongest_bragg_peak_of_the_cations": 0.268, "barriers_ev": {"electrons": 1.022, "holes": 2.435}, "r2scan_gap_at_one_k_point_ev": 2.811, "largest_force_left_ev_angstrom": 0.063, "structure_from_learned_potential": {"lattice_angstrom": [[9.228, 5.328, 0.0], [-9.228, 5.328, 0.0], [0.0, 0.0, 44.045]], "sites_fractional": [["Si", 0.998, 0.498, 0.6198], ["Si", 0.1664, 0.8343, 0.6236], ["Si", 0.0008, 0.001, 0.6236], ["Si", 0.1657, 0.3368, 0.6219], ["Si", 0.3317, 0.6678, 0.6208], ["Si", 0.3341, 0.1695, 0.6237], ["Si", 0.4922, 0.5023, 0.6229], ["Si", 0.6687, 0.8409, 0.6247], ["Si", 0.4978, 0.998, 0.6229], ["Si", 0.6641, 0.3368, 0.6199], ["Si", 0.8351, 0.6698, 0.6207], ["Si", 0.8313, 0.1687, 0.6225], ["C", 0.1643, 0.6681, 0.6079], ["C", 0.3323, 0.0007, 0.6091], ["C", 0.167, 0.1684, 0.6091], ["C", 0.3308, 0.5022, 0.6066], ["C", 0.5007, 0.8346, 0.608], ["C", 0.498, 0.337, 0.608], ["C", 0.6654, 0.67, 0.6102], ["C", 0.8349, 0.0029, 0.6087], ["C", 0.6631, 0.1677, 0.6084], ["C", 0.832, 0.5013, 0.6063], ["C", 0.0016, 0.8354, 0.6081], ["C", 0.9977, 0.3325, 0.6074], ["Si", 0.1663, 0.6673, 0.5649], ["Si", 0.3329, 0.0, 0.5657], ["Si", 0.1666, 0.1667, 0.5657], ["Si", 0.3331, 0.5003, 0.5646], ["Si", 0.5006, 0.8337, 0.5653], ["Si", 0.4992, 0.3339, 0.5651], ["Si", 0.6661, 0.6676, 0.5658], ["Si", 0.8337, 0.0004, 0.5657], ["Si", 0.6657, 0.1664, 0.5651], ["Si", 0.833, 0.5001, 0.5641], ["Si", 0.0007, 0.834, 0.5652], ["Si", 0.9996, 0.3327, 0.5648], ["C", 0.1667, 0.5, 0.5509], ["C", 0.3333, 0.8333, 0.5509], ["C", 0.1667, 1.0, 0.5509], ["C", 0.3333, 0.3333, 0.5509], ["C", 0.5, 0.6667, 0.5509], ["C", 0.5, 0.1667, 0.5509], ["C", 0.6667, 0.5, 0.5509], ["C", 0.8333, 0.8333, 0.5509], ["C", 0.6667, 1.0, 0.5509], ["C", 0.8333, 0.3333, 0.5509], ["C", 0.0, 0.6667, 0.5509], ["C", 0.0, 0.1667, 0.5509], ["Si", 0.1667, 0.5, 0.5079], ["Si", 0.3333, 0.8333, 0.5079], ["Si", 0.1667, 1.0, 0.5079], ["Si", 0.3333, 0.3333, 0.5079], ["Si", 0.5, 0.6667, 0.5079], ["Si", 0.5, 0.1667, 0.5079], ["Si", 0.6667, 0.5, 0.5079], ["Si", 0.8333, 0.8333, 0.5079], ["Si", 0.6667, 1.0, 0.5079], ["Si", 0.8333, 0.3333, 0.5079], ["Si", 0.0, 0.6667, 0.5079], ["Si", 0.0, 0.1667, 0.5079], ["C", 0.1667, 0.6667, 0.4935], ["C", 0.3333, 0.0, 0.4935], ["C", 0.1667, 0.1667, 0.4935], ["C", 0.3333, 0.5, 0.4935], ["C", 0.5, 0.8333, 0.4935], ["C", 0.5, 0.3333, 0.4935], ["C", 0.6667, 0.6667, 0.4935], ["C", 0.8333, 0.0, 0.4935], ["C", 0.6667, 0.1667, 0.4935], ["C", 0.8333, 0.5, 0.4935], ["C", 0.0, 0.8333, 0.4935], ["C", 0.0, 0.3333, 0.4935], ["Si", 0.1667, 0.6667, 0.4507], ["Si", 0.3333, 0.0, 0.4507], ["Si", 0.1667, 0.1667, 0.4507], ["Si", 0.3333, 0.5, 0.4507], ["Si", 0.5, 0.8333, 0.4507], ["Si", 0.5, 0.3333, 0.4507], ["Si", 0.6667, 0.6667, 0.4507], ["Si", 0.8333, 0.0, 0.4507], ["Si", 0.6667, 0.1667, 0.4507], ["Si", 0.8333, 0.5, 0.4507], ["Si", 0.0, 0.8333, 0.4507], ["Si", 0.0, 0.3333, 0.4507], ["C", 1.0, 0.5, 0.4365], ["C", 0.1667, 0.8333, 0.4365], ["C", 0.0, 0.0, 0.4365], ["C", 0.1667, 0.3333, 0.4365], ["C", 0.3333, 0.6667, 0.4365], ["C", 0.3333, 0.1667, 0.4365], ["C", 0.5, 0.5, 0.4365], ["C", 0.6667, 0.8333, 0.4365], ["C", 0.5, 1.0, 0.4365], ["C", 0.6667, 0.3333, 0.4365], ["C", 0.8333, 0.6667, 0.4365], ["C", 0.8333, 0.1667, 0.4365], ["Si", 1.0, 0.5, 0.3935], ["Si", 0.1667, 0.8333, 0.3935], ["Si", 0.0, 0.0, 0.3935], ["Si", 0.1667, 0.3333, 0.3935], ["Si", 0.3333, 0.6667, 0.3935], ["Si", 0.3333, 0.1667, 0.3935], ["Si", 0.5, 0.5, 0.3935], ["Si", 0.6667, 0.8333, 0.3935], ["Si", 0.5, 1.0, 0.3935], ["Si", 0.6667, 0.3333, 0.3935], ["Si", 0.8333, 0.6667, 0.3935], ["Si", 0.8333, 0.1667, 0.3935], ["C", 0.1667, 0.6667, 0.3792], ["C", 0.3333, 0.0, 0.3792], ["C", 0.1667, 0.1667, 0.3792], ["C", 0.3333, 0.5, 0.3792], ["C", 0.5, 0.8333, 0.3792], ["C", 0.5, 0.3333, 0.3792], ["C", 0.6667, 0.6667, 0.3792], ["C", 0.8333, 0.0, 0.3792], ["C", 0.6667, 0.1667, 0.3792], ["C", 0.8333, 0.5, 0.3792], ["C", 0.0, 0.8333, 0.3792], ["C", 0.0, 0.3333, 0.3792], ["H", 0.1667, 0.6667, 0.3549], ["H", 0.3333, 0.0, 0.3549], ["H", 0.1667, 0.1667, 0.3549], ["H", 0.3333, 0.5, 0.3549], ["H", 0.5, 0.8333, 0.3549], ["H", 0.5, 0.3333, 0.3549], ["H", 0.6667, 0.6667, 0.3549], ["H", 0.8333, 0.0, 0.3549], ["H", 0.6667, 0.1667, 0.3549], ["H", 0.8333, 0.5, 0.3549], ["H", 0.0, 0.8333, 0.3549], ["H", 0.0, 0.3333, 0.3549], ["Si", 0.0013, 0.5017, 0.0004], ["Si", 0.1642, 0.8352, 0.9998], ["Si", 0.9959, 0.0008, 0.9992], ["Si", 0.1658, 0.3332, 0.0001], ["Si", 0.3351, 0.6654, 0.0012], ["Si", 0.3331, 0.1641, 0.9999], ["Si", 0.4983, 0.4941, 0.999], ["Si", 0.6655, 0.8405, 0.9975], ["Si", 0.4958, 0.9977, 0.9991], ["Si", 0.666, 0.3319, 0.0012], ["Si", 0.8312, 0.6643, 0.9997], ["Si", 0.834, 0.169, 0.9996], ["C", 0.1677, 0.6683, 0.0137], ["C", 0.3319, 0.9987, 0.0144], ["C", 0.1651, 0.165, 0.0133], ["C", 0.3338, 0.4981, 0.0145], ["C", 0.4995, 0.8341, 0.0142], ["C", 0.4999, 0.3314, 0.0147], ["C", 0.664, 0.6681, 0.0118], ["C", 0.8321, 0.0022, 0.0136], ["C", 0.6652, 0.1644, 0.0136], ["C", 0.8325, 0.4993, 0.0145], ["C", 0.9964, 0.8339, 0.0141], ["C", 0.9993, 0.3336, 0.0144], ["Si", 0.1669, 0.6672, 0.057], ["Si", 0.3332, 0.9996, 0.0571], ["Si", 0.1662, 0.166, 0.0567], ["Si", 0.3337, 0.4996, 0.0572], ["Si", 0.5002, 0.8336, 0.057], ["Si", 0.5, 0.3332, 0.0573], ["Si", 0.666, 0.6673, 0.0561], ["Si", 0.833, 0.0002, 0.0568], ["Si", 0.6663, 0.1659, 0.057], ["Si", 0.8332, 0.5, 0.0573], ["Si", 0.9993, 0.8337, 0.0569], ["Si", 0.9997, 0.3332, 0.0572], ["C", 0.1667, 0.5, 0.0713], ["C", 0.3333, 0.8333, 0.0713], ["C", 0.1667, 1.0, 0.0713], ["C", 0.3333, 0.3333, 0.0713], ["C", 0.5, 0.6667, 0.0713], ["C", 0.5, 0.1667, 0.0713], ["C", 0.6667, 0.5, 0.0713], ["C", 0.8333, 0.8333, 0.0713], ["C", 0.6667, 1.0, 0.0713], ["C", 0.8333, 0.3333, 0.0713], ["C", 0.0, 0.6667, 0.0713], ["C", 0.0, 0.1667, 0.0713], ["Si", 0.1667, 0.5, 0.1143], ["Si", 0.3333, 0.8333, 0.1143], ["Si", 0.1667, 1.0, 0.1143], ["Si", 0.3333, 0.3333, 0.1143], ["Si", 0.5, 0.6667, 0.1143], ["Si", 0.5, 0.1667, 0.1143], ["Si", 0.6667, 0.5, 0.1143], ["Si", 0.8333, 0.8333, 0.1143], ["Si", 0.6667, 1.0, 0.1143], ["Si", 0.8333, 0.3333, 0.1143], ["Si", 0.0, 0.6667, 0.1143], ["Si", 0.0, 0.1667, 0.1143], ["C", 0.1667, 0.6667, 0.1287], ["C", 0.3333, 0.0, 0.1287], ["C", 0.1667, 0.1667, 0.1287], ["C", 0.3333, 0.5, 0.1287], ["C", 0.5, 0.8333, 0.1287], ["C", 0.5, 0.3333, 0.1287], ["C", 0.6667, 0.6667, 0.1287], ["C", 0.8333, 0.0, 0.1287], ["C", 0.6667, 0.1667, 0.1287], ["C", 0.8333, 0.5, 0.1287], ["C", 0.0, 0.8333, 0.1287], ["C", 0.0, 0.3333, 0.1287], ["Si", 0.1667, 0.6667, 0.1715], ["Si", 0.3333, 0.0, 0.1715], ["Si", 0.1667, 0.1667, 0.1715], ["Si", 0.3333, 0.5, 0.1715], ["Si", 0.5, 0.8333, 0.1715], ["Si", 0.5, 0.3333, 0.1715], ["Si", 0.6667, 0.6667, 0.1715], ["Si", 0.8333, 0.0, 0.1715], ["Si", 0.6667, 0.1667, 0.1715], ["Si", 0.8333, 0.5, 0.1715], ["Si", 0.0, 0.8333, 0.1715], ["Si", 0.0, 0.3333, 0.1715], ["C", 1.0, 0.5, 0.1857], ["C", 0.1667, 0.8333, 0.1857], ["C", 0.0, 0.0, 0.1857], ["C", 0.1667, 0.3333, 0.1857], ["C", 0.3333, 0.6667, 0.1857], ["C", 0.3333, 0.1667, 0.1857], ["C", 0.5, 0.5, 0.1857], ["C", 0.6667, 0.8333, 0.1857], ["C", 0.5, 1.0, 0.1857], ["C", 0.6667, 0.3333, 0.1857], ["C", 0.8333, 0.6667, 0.1857], ["C", 0.8333, 0.1667, 0.1857], ["Si", 1.0, 0.5, 0.2287], ["Si", 0.1667, 0.8333, 0.2287], ["Si", 0.0, 0.0, 0.2287], ["Si", 0.1667, 0.3333, 0.2287], ["Si", 0.3333, 0.6667, 0.2287], ["Si", 0.3333, 0.1667, 0.2287], ["Si", 0.5, 0.5, 0.2287], ["Si", 0.6667, 0.8333, 0.2287], ["Si", 0.5, 1.0, 0.2287], ["Si", 0.6667, 0.3333, 0.2287], ["Si", 0.8333, 0.6667, 0.2287], ["Si", 0.8333, 0.1667, 0.2287], ["C", 0.1667, 0.6667, 0.243], ["C", 0.3333, 0.0, 0.243], ["C", 0.1667, 0.1667, 0.243], ["C", 0.3333, 0.5, 0.243], ["C", 0.5, 0.8333, 0.243], ["C", 0.5, 0.3333, 0.243], ["C", 0.6667, 0.6667, 0.243], ["C", 0.8333, 0.0, 0.243], ["C", 0.6667, 0.1667, 0.243], ["C", 0.8333, 0.5, 0.243], ["C", 0.0, 0.8333, 0.243], ["C", 0.0, 0.3333, 0.243], ["H", 0.1667, 0.6667, 0.2673], ["H", 0.3333, 0.0, 0.2673], ["H", 0.1667, 0.1667, 0.2673], ["H", 0.3333, 0.5, 0.2673], ["H", 0.5, 0.8333, 0.2673], ["H", 0.5, 0.3333, 0.2673], ["H", 0.6667, 0.6667, 0.2673], ["H", 0.8333, 0.0, 0.2673], ["H", 0.6667, 0.1667, 0.2673], ["H", 0.8333, 0.5, 0.2673], ["H", 0.0, 0.8333, 0.2673], ["H", 0.0, 0.3333, 0.2673], ["O", 0.8338, 0.2132, 0.9033], ["O", 0.4859, 0.4655, 0.9619], ["O", 0.0272, 0.1068, 0.9015], ["O", 0.4983, 0.9832, 0.6604], ["Si", 0.7876, 0.598, 0.7257], ["O", 0.503, 0.6624, 0.9181], ["O", 0.6656, 0.8733, 0.9607], ["Hf", 0.4191, 0.0626, 0.7464], ["O", 0.9977, 0.1981, 0.7728], ["O", 0.8137, 0.1989, 0.7209], ["Si", 0.6515, 0.756, 0.8988], ["O", 0.7026, 0.9109, 0.7327], ["O", 0.7108, 0.0036, 0.8037], ["O", 0.1667, 0.3564, 0.6581], ["O", 0.7494, 0.5326, 0.76], ["O", 0.342, 0.9895, 0.845], ["O", 0.0087, 0.6987, 0.8036], ["Hf", 0.0684, 0.9143, 0.6963], ["O", 0.9788, 0.4981, 0.8995], ["O", 0.4278, 0.1122, 0.9015], ["O", 0.3597, 0.3814, 0.7164], ["Hf", 0.5861, 0.4743, 0.8471], ["O", 0.606, 0.1747, 0.8511], ["O", 0.7871, 0.5031, 0.8483], ["O", 0.9964, 0.497, 0.9634], ["O", 0.8588, 0.5035, 0.7067], ["O", 0.68, 0.3687, 0.6588], ["O", 0.4146, 0.2705, 0.8568], ["O", 0.8124, 0.8272, 0.9138], ["O", 0.4516, 0.7942, 0.7632], ["Hf", 0.2111, 0.7847, 0.8205], ["O", 0.1014, 0.0694, 0.7235], ["O", 0.3536, 0.1826, 0.6604], ["O", 0.1931, 0.4259, 0.8998], ["O", 0.1738, 0.8352, 0.6617], ["Hf", 0.1907, 0.2468, 0.7466], ["O", 0.5259, 0.2372, 0.7201], ["O", 0.3612, 0.2252, 0.7651], ["O", 0.8516, 0.6554, 0.6582], ["Si", 0.8394, 0.5053, 0.6697], ["Hf", 0.0817, 0.3669, 0.8045], ["O", 0.1453, 0.6788, 0.8582], ["Hf", 0.3226, 0.8111, 0.6922], ["O", 0.1502, 0.841, 0.9632], ["O", 0.6907, 0.3627, 0.9052], ["O", 0.1689, 0.6018, 0.7079], ["O", 0.6769, 0.8673, 0.6614], ["O", 0.5061, 0.541, 0.8136], ["Hf", 0.4066, 0.6485, 0.7958], ["O", 0.1983, 0.5904, 0.8037], ["O", 0.6217, 0.392, 0.8054], ["O", 0.17, 0.3421, 0.9634], ["Hf", 0.8452, 0.3584, 0.9361], ["O", 0.2796, 0.4255, 0.7785], ["O", 0.6337, 0.656, 0.8698], ["O", 0.9778, 0.9957, 0.961], ["O", 0.3447, 0.9532, 0.7878], ["Hf", 0.5356, 0.0205, 0.8131], ["O", 0.8401, 0.1813, 0.9611], ["Si", 0.4403, 0.1313, 0.8652], ["O", 0.814, 0.1682, 0.6591], ["O", 0.4635, 0.4918, 0.6596], ["Hf", 0.8468, 0.0418, 0.9262], ["O", 0.4534, 0.7032, 0.7072], ["O", 0.6458, 0.5422, 0.7061], ["O", 0.43, 0.8073, 0.8244], ["Hf", 0.7762, 0.0848, 0.7628], ["Hf", 0.5168, 0.4343, 0.7732], ["O", 0.6687, 0.3264, 0.9631], ["Hf", 0.4627, 0.8313, 0.9332], ["O", 0.1177, 0.3487, 0.7183], ["Hf", 0.9837, 0.8223, 0.9386], ["Hf", 0.3246, 0.4797, 0.9356], ["Hf", 0.8134, 0.3454, 0.8695], ["Hf", 0.2856, 0.4972, 0.6901], ["O", 0.9712, 0.4863, 0.6573], ["O", 0.2752, 0.7338, 0.9111], ["O", 0.9496, 0.4272, 0.7689], ["Si", 0.118, 0.6692, 0.8941], ["O", 0.3221, 0.6669, 0.6578], ["O", 0.3497, 0.6612, 0.9636], ["O", 0.8385, 0.6596, 0.9625], ["O", 0.6444, 0.9122, 0.9011], ["O", 0.9068, 0.3634, 0.8268], ["Hf", 0.8526, 0.5003, 0.8009], ["Hf", 0.4915, 0.275, 0.9322], ["O", 0.6127, 0.1297, 0.7713], ["O", 0.5527, 0.6348, 0.7581], ["Hf", 0.1929, 0.2654, 0.8807], ["O", 0.2433, 0.917, 0.7181], ["O", 0.9108, 0.7615, 0.7208], ["Si", 0.5437, 0.7607, 0.7385], ["O", 0.375, 0.3454, 0.9101], ["O", 0.0496, 0.77, 0.9025], ["O", 0.0061, 0.9847, 0.6602], ["Hf", 0.9783, 0.4122, 0.7255], ["O", 0.3462, 0.1628, 0.9632], ["Hf", 0.6805, 0.0213, 0.6888], ["O", 0.5004, 0.9687, 0.7159], ["O", 0.4859, 0.9863, 0.9618], ["O", 0.1403, 0.2949, 0.839], ["Hf", 0.4907, 0.3444, 0.6893]]}, "structure_after_r2scan": {"lattice_angstrom": [[9.228, 5.328, 0.0], [-9.228, 5.328, 0.0], [0.0, 0.0, 44.045]], "sites_fractional": [["Si", 0.9994, 0.4971, 0.6198], ["Si", 0.1677, 0.8331, 0.6235], ["Si", 0.0022, 0.9997, 0.6238], ["Si", 0.1662, 0.3353, 0.6221], ["Si", 0.3327, 0.6663, 0.6209], ["Si", 0.3354, 0.1681, 0.6239], ["Si", 0.4935, 0.5006, 0.6231], ["Si", 0.6696, 0.839, 0.6245], ["Si", 0.499, 0.9967, 0.6229], ["Si", 0.6656, 0.3357, 0.62], ["Si", 0.8362, 0.6688, 0.6209], ["Si", 0.8324, 0.1674, 0.6226], ["C", 0.1654, 0.6669, 0.608], ["C", 0.3335, 0.9999, 0.6092], ["C", 0.1681, 0.1675, 0.6093], ["C", 0.3319, 0.5009, 0.6069], ["C", 0.5014, 0.8332, 0.608], ["C", 0.4994, 0.3357, 0.6083], ["C", 0.6665, 0.6684, 0.6103], ["C", 0.836, 0.0018, 0.6088], ["C", 0.6643, 0.1669, 0.6085], ["C", 0.8331, 0.5005, 0.6064], ["C", 0.0023, 0.8342, 0.6083], ["C", 0.9986, 0.3315, 0.6074], ["Si", 0.1664, 0.667, 0.5649], ["Si", 0.3331, 0.9998, 0.5657], ["Si", 0.1668, 0.1666, 0.5658], ["Si", 0.3332, 0.5001, 0.5647], ["Si", 0.5007, 0.8333, 0.5653], ["Si", 0.4994, 0.3336, 0.5652], ["Si", 0.6663, 0.6673, 0.5659], ["Si", 0.834, 0.0003, 0.5657], ["Si", 0.6658, 0.1662, 0.5652], ["Si", 0.8331, 0.5, 0.5641], ["Si", 0.0008, 0.8338, 0.5653], ["Si", 0.9997, 0.3324, 0.5648], ["C", 0.1667, 0.5, 0.5509], ["C", 0.3333, 0.8333, 0.5509], ["C", 0.1667, 1.0, 0.5509], ["C", 0.3333, 0.3333, 0.5509], ["C", 0.5, 0.6667, 0.5509], ["C", 0.5, 0.1667, 0.5509], ["C", 0.6667, 0.5, 0.5509], ["C", 0.8333, 0.8333, 0.5509], ["C", 0.6667, 1.0, 0.5509], ["C", 0.8333, 0.3333, 0.5509], ["C", 0.0, 0.6667, 0.5509], ["C", 0.0, 0.1667, 0.5509], ["Si", 0.1667, 0.5, 0.5079], ["Si", 0.3333, 0.8333, 0.5079], ["Si", 0.1667, 1.0, 0.5079], ["Si", 0.3333, 0.3333, 0.5079], ["Si", 0.5, 0.6667, 0.5079], ["Si", 0.5, 0.1667, 0.5079], ["Si", 0.6667, 0.5, 0.5079], ["Si", 0.8333, 0.8333, 0.5079], ["Si", 0.6667, 1.0, 0.5079], ["Si", 0.8333, 0.3333, 0.5079], ["Si", 0.0, 0.6667, 0.5079], ["Si", 0.0, 0.1667, 0.5079], ["C", 0.1667, 0.6667, 0.4935], ["C", 0.3333, 0.0, 0.4935], ["C", 0.1667, 0.1667, 0.4935], ["C", 0.3333, 0.5, 0.4935], ["C", 0.5, 0.8333, 0.4935], ["C", 0.5, 0.3333, 0.4935], ["C", 0.6667, 0.6667, 0.4935], ["C", 0.8333, 0.0, 0.4935], ["C", 0.6667, 0.1667, 0.4935], ["C", 0.8333, 0.5, 0.4935], ["C", 0.0, 0.8333, 0.4935], ["C", 0.0, 0.3333, 0.4935], ["Si", 0.1667, 0.6667, 0.4507], ["Si", 0.3333, 0.0, 0.4507], ["Si", 0.1667, 0.1667, 0.4507], ["Si", 0.3333, 0.5, 0.4507], ["Si", 0.5, 0.8333, 0.4507], ["Si", 0.5, 0.3333, 0.4507], ["Si", 0.6667, 0.6667, 0.4507], ["Si", 0.8333, 0.0, 0.4507], ["Si", 0.6667, 0.1667, 0.4507], ["Si", 0.8333, 0.5, 0.4507], ["Si", 0.0, 0.8333, 0.4507], ["Si", 0.0, 0.3333, 0.4507], ["C", 1.0, 0.5, 0.4365], ["C", 0.1667, 0.8333, 0.4365], ["C", 0.0, 0.0, 0.4365], ["C", 0.1667, 0.3333, 0.4365], ["C", 0.3333, 0.6667, 0.4365], ["C", 0.3333, 0.1667, 0.4365], ["C", 0.5, 0.5, 0.4365], ["C", 0.6667, 0.8333, 0.4365], ["C", 0.5, 1.0, 0.4365], ["C", 0.6667, 0.3333, 0.4365], ["C", 0.8333, 0.6667, 0.4365], ["C", 0.8333, 0.1667, 0.4365], ["Si", 1.0, 0.5, 0.3935], ["Si", 0.1667, 0.8333, 0.3935], ["Si", 0.0, 0.0, 0.3935], ["Si", 0.1667, 0.3333, 0.3935], ["Si", 0.3333, 0.6667, 0.3935], ["Si", 0.3333, 0.1667, 0.3935], ["Si", 0.5, 0.5, 0.3935], ["Si", 0.6667, 0.8333, 0.3935], ["Si", 0.5, 1.0, 0.3935], ["Si", 0.6667, 0.3333, 0.3935], ["Si", 0.8333, 0.6667, 0.3935], ["Si", 0.8333, 0.1667, 0.3935], ["C", 0.1667, 0.6667, 0.3792], ["C", 0.3333, 0.0, 0.3792], ["C", 0.1667, 0.1667, 0.3792], ["C", 0.3333, 0.5, 0.3792], ["C", 0.5, 0.8333, 0.3792], ["C", 0.5, 0.3333, 0.3792], ["C", 0.6667, 0.6667, 0.3792], ["C", 0.8333, 0.0, 0.3792], ["C", 0.6667, 0.1667, 0.3792], ["C", 0.8333, 0.5, 0.3792], ["C", 0.0, 0.8333, 0.3792], ["C", 0.0, 0.3333, 0.3792], ["H", 0.1667, 0.6667, 0.3549], ["H", 0.3333, 0.0, 0.3549], ["H", 0.1667, 0.1667, 0.3549], ["H", 0.3333, 0.5, 0.3549], ["H", 0.5, 0.8333, 0.3549], ["H", 0.5, 0.3333, 0.3549], ["H", 0.6667, 0.6667, 0.3549], ["H", 0.8333, 0.0, 0.3549], ["H", 0.6667, 0.1667, 0.3549], ["H", 0.8333, 0.5, 0.3549], ["H", 0.0, 0.8333, 0.3549], ["H", 0.0, 0.3333, 0.3549], ["Si", 0.0012, 0.5006, 0.0005], ["Si", 0.1648, 0.8347, 0.9999], ["Si", 0.9965, 0.9999, 0.9995], ["Si", 0.1665, 0.333, 0.0002], ["Si", 0.3357, 0.6645, 0.0011], ["Si", 0.3344, 0.1637, 1.0], ["Si", 0.499, 0.4938, 0.999], ["Si", 0.6659, 0.8394, 0.9976], ["Si", 0.496, 0.9965, 0.9994], ["Si", 0.6667, 0.3314, 0.0012], ["Si", 0.8321, 0.6641, 0.9998], ["Si", 0.8345, 0.1681, 0.9999], ["C", 0.1682, 0.6676, 0.0135], ["C", 0.3323, 0.9982, 0.0145], ["C", 0.1661, 0.1647, 0.0132], ["C", 0.3344, 0.4977, 0.0146], ["C", 0.4998, 0.8331, 0.0143], ["C", 0.5007, 0.3311, 0.0147], ["C", 0.6648, 0.6675, 0.0118], ["C", 0.8326, 0.0014, 0.0137], ["C", 0.6656, 0.1638, 0.0136], ["C", 0.833, 0.499, 0.0145], ["C", 0.9971, 0.8332, 0.0143], ["C", 0.0, 0.3332, 0.0145], ["Si", 0.1671, 0.667, 0.0569], ["Si", 0.3332, 0.9995, 0.0571], ["Si", 0.1664, 0.1659, 0.0567], ["Si", 0.3338, 0.4996, 0.0572], ["Si", 0.5002, 0.8334, 0.057], ["Si", 0.5001, 0.333, 0.0572], ["Si", 0.666, 0.6671, 0.0561], ["Si", 0.833, 0.0001, 0.0568], ["Si", 0.6662, 0.1657, 0.0569], ["Si", 0.8331, 0.4998, 0.0572], ["Si", 0.9993, 0.8336, 0.057], ["Si", 0.9999, 0.3331, 0.0572], ["C", 0.1667, 0.5, 0.0713], ["C", 0.3333, 0.8333, 0.0713], ["C", 0.1667, 1.0, 0.0713], ["C", 0.3333, 0.3333, 0.0713], ["C", 0.5, 0.6667, 0.0713], ["C", 0.5, 0.1667, 0.0713], ["C", 0.6667, 0.5, 0.0713], ["C", 0.8333, 0.8333, 0.0713], ["C", 0.6667, 1.0, 0.0713], ["C", 0.8333, 0.3333, 0.0713], ["C", 0.0, 0.6667, 0.0713], ["C", 0.0, 0.1667, 0.0713], ["Si", 0.1667, 0.5, 0.1143], ["Si", 0.3333, 0.8333, 0.1143], ["Si", 0.1667, 1.0, 0.1143], ["Si", 0.3333, 0.3333, 0.1143], ["Si", 0.5, 0.6667, 0.1143], ["Si", 0.5, 0.1667, 0.1143], ["Si", 0.6667, 0.5, 0.1143], ["Si", 0.8333, 0.8333, 0.1143], ["Si", 0.6667, 1.0, 0.1143], ["Si", 0.8333, 0.3333, 0.1143], ["Si", 0.0, 0.6667, 0.1143], ["Si", 0.0, 0.1667, 0.1143], ["C", 0.1667, 0.6667, 0.1287], ["C", 0.3333, 0.0, 0.1287], ["C", 0.1667, 0.1667, 0.1287], ["C", 0.3333, 0.5, 0.1287], ["C", 0.5, 0.8333, 0.1287], ["C", 0.5, 0.3333, 0.1287], ["C", 0.6667, 0.6667, 0.1287], ["C", 0.8333, 0.0, 0.1287], ["C", 0.6667, 0.1667, 0.1287], ["C", 0.8333, 0.5, 0.1287], ["C", 0.0, 0.8333, 0.1287], ["C", 0.0, 0.3333, 0.1287], ["Si", 0.1667, 0.6667, 0.1715], ["Si", 0.3333, 0.0, 0.1715], ["Si", 0.1667, 0.1667, 0.1715], ["Si", 0.3333, 0.5, 0.1715], ["Si", 0.5, 0.8333, 0.1715], ["Si", 0.5, 0.3333, 0.1715], ["Si", 0.6667, 0.6667, 0.1715], ["Si", 0.8333, 0.0, 0.1715], ["Si", 0.6667, 0.1667, 0.1715], ["Si", 0.8333, 0.5, 0.1715], ["Si", 0.0, 0.8333, 0.1715], ["Si", 0.0, 0.3333, 0.1715], ["C", 1.0, 0.5, 0.1857], ["C", 0.1667, 0.8333, 0.1857], ["C", 0.0, 0.0, 0.1857], ["C", 0.1667, 0.3333, 0.1857], ["C", 0.3333, 0.6667, 0.1857], ["C", 0.3333, 0.1667, 0.1857], ["C", 0.5, 0.5, 0.1857], ["C", 0.6667, 0.8333, 0.1857], ["C", 0.5, 1.0, 0.1857], ["C", 0.6667, 0.3333, 0.1857], ["C", 0.8333, 0.6667, 0.1857], ["C", 0.8333, 0.1667, 0.1857], ["Si", 1.0, 0.5, 0.2287], ["Si", 0.1667, 0.8333, 0.2287], ["Si", 0.0, 0.0, 0.2287], ["Si", 0.1667, 0.3333, 0.2287], ["Si", 0.3333, 0.6667, 0.2287], ["Si", 0.3333, 0.1667, 0.2287], ["Si", 0.5, 0.5, 0.2287], ["Si", 0.6667, 0.8333, 0.2287], ["Si", 0.5, 1.0, 0.2287], ["Si", 0.6667, 0.3333, 0.2287], ["Si", 0.8333, 0.6667, 0.2287], ["Si", 0.8333, 0.1667, 0.2287], ["C", 0.1667, 0.6667, 0.243], ["C", 0.3333, 0.0, 0.243], ["C", 0.1667, 0.1667, 0.243], ["C", 0.3333, 0.5, 0.243], ["C", 0.5, 0.8333, 0.243], ["C", 0.5, 0.3333, 0.243], ["C", 0.6667, 0.6667, 0.243], ["C", 0.8333, 0.0, 0.243], ["C", 0.6667, 0.1667, 0.243], ["C", 0.8333, 0.5, 0.243], ["C", 0.0, 0.8333, 0.243], ["C", 0.0, 0.3333, 0.243], ["H", 0.1667, 0.6667, 0.2673], ["H", 0.3333, 0.0, 0.2673], ["H", 0.1667, 0.1667, 0.2673], ["H", 0.3333, 0.5, 0.2673], ["H", 0.5, 0.8333, 0.2673], ["H", 0.5, 0.3333, 0.2673], ["H", 0.6667, 0.6667, 0.2673], ["H", 0.8333, 0.0, 0.2673], ["H", 0.6667, 0.1667, 0.2673], ["H", 0.8333, 0.5, 0.2673], ["H", 0.0, 0.8333, 0.2673], ["H", 0.0, 0.3333, 0.2673], ["O", 0.8392, 0.2093, 0.9034], ["O", 0.4861, 0.4652, 0.9621], ["O", 0.0298, 0.0985, 0.9028], ["O", 0.5011, 0.9815, 0.6605], ["Si", 0.7928, 0.5957, 0.7257], ["O", 0.5033, 0.6597, 0.9179], ["O", 0.6657, 0.8722, 0.9609], ["Hf", 0.4236, 0.0583, 0.7465], ["O", 0.0039, 0.1898, 0.7734], ["O", 0.8193, 0.1943, 0.721], ["Si", 0.6517, 0.7521, 0.8986], ["O", 0.7067, 0.9054, 0.7327], ["O", 0.7182, 0.9989, 0.8034], ["O", 0.1669, 0.353, 0.6585], ["O", 0.7579, 0.5307, 0.76], ["O", 0.3525, 0.9839, 0.845], ["O", 0.0154, 0.6898, 0.8035], ["Hf", 0.0728, 0.9117, 0.6959], ["O", 0.9826, 0.4944, 0.8995], ["O", 0.4352, 0.1031, 0.9017], ["O", 0.3625, 0.3758, 0.7162], ["Hf", 0.5944, 0.4694, 0.8469], ["O", 0.6157, 0.1679, 0.8514], ["O", 0.7943, 0.4974, 0.848], ["O", 0.9947, 0.4943, 0.9636], ["O", 0.8625, 0.5015, 0.7067], ["O", 0.6826, 0.3675, 0.6591], ["O", 0.4282, 0.2658, 0.8573], ["O", 0.8115, 0.8229, 0.9142], ["O", 0.4558, 0.7868, 0.7632], ["Hf", 0.2181, 0.7765, 0.8201], ["O", 0.105, 0.0657, 0.7233], ["O", 0.3552, 0.1788, 0.6607], ["O", 0.1934, 0.417, 0.8995], ["O", 0.1762, 0.833, 0.6616], ["Hf", 0.1955, 0.242, 0.7467], ["O", 0.531, 0.2379, 0.7211], ["O", 0.3646, 0.2185, 0.7655], ["O", 0.8542, 0.6542, 0.6585], ["Si", 0.8422, 0.5043, 0.6697], ["Hf", 0.0889, 0.3593, 0.8048], ["O", 0.1504, 0.6779, 0.8585], ["Hf", 0.3255, 0.8079, 0.6921], ["O", 0.151, 0.8414, 0.9633], ["O", 0.6942, 0.3564, 0.9049], ["O", 0.1723, 0.5991, 0.7079], ["O", 0.678, 0.8631, 0.6614], ["O", 0.5144, 0.5352, 0.8134], ["Hf", 0.4138, 0.6412, 0.7957], ["O", 0.2059, 0.5825, 0.8048], ["O", 0.628, 0.3846, 0.8049], ["O", 0.1712, 0.3419, 0.9635], ["Hf", 0.8474, 0.3551, 0.9362], ["O", 0.2858, 0.4188, 0.7787], ["O", 0.6353, 0.6485, 0.8703], ["O", 0.9777, 0.9931, 0.9614], ["O", 0.35, 0.9476, 0.7878], ["Hf", 0.5421, 0.0139, 0.8128], ["O", 0.8408, 0.1788, 0.9615], ["Si", 0.4508, 0.125, 0.8654], ["O", 0.8165, 0.1667, 0.6593], ["O", 0.466, 0.488, 0.6599], ["Hf", 0.8468, 0.0374, 0.9268], ["O", 0.4567, 0.6989, 0.7073], ["O", 0.6493, 0.5385, 0.7065], ["O", 0.4375, 0.8007, 0.824], ["Hf", 0.7832, 0.0797, 0.7626], ["Hf", 0.5235, 0.4278, 0.7728], ["O", 0.6708, 0.3258, 0.963], ["Hf", 0.4636, 0.8302, 0.9332], ["O", 0.124, 0.3479, 0.7194], ["Hf", 0.9858, 0.822, 0.9386], ["Hf", 0.326, 0.4765, 0.9356], ["Hf", 0.8215, 0.3406, 0.8694], ["Hf", 0.2889, 0.4934, 0.6898], ["O", 0.9734, 0.4851, 0.6573], ["O", 0.2732, 0.7252, 0.9119], ["O", 0.9557, 0.4194, 0.7687], ["Si", 0.119, 0.6656, 0.8943], ["O", 0.3243, 0.6639, 0.6579], ["O", 0.3535, 0.6599, 0.9637], ["O", 0.8409, 0.6613, 0.9626], ["O", 0.6449, 0.9084, 0.9007], ["O", 0.9142, 0.3568, 0.8268], ["Hf", 0.8591, 0.4929, 0.8005], ["Hf", 0.4941, 0.2684, 0.9319], ["O", 0.6177, 0.1227, 0.771], ["O", 0.5592, 0.6295, 0.7578], ["Hf", 0.194, 0.2561, 0.8816], ["O", 0.2472, 0.9143, 0.7182], ["O", 0.9163, 0.7594, 0.7209], ["Si", 0.5487, 0.755, 0.7382], ["O", 0.3741, 0.3368, 0.9107], ["O", 0.0499, 0.7657, 0.9026], ["O", 0.0083, 0.983, 0.6604], ["Hf", 0.9815, 0.4075, 0.7251], ["O", 0.3503, 0.1625, 0.9633], ["Hf", 0.6835, 0.0175, 0.6883], ["O", 0.5042, 0.9647, 0.716], ["O", 0.486, 0.9837, 0.9621], ["O", 0.147, 0.2882, 0.8393], ["Hf", 0.494, 0.3405, 0.6894]]}, "definitions": "The barrier for holes is the channel's valence edge less the insulator's, and that for electrons is the insulator's conduction edge less the channel's. By our own rule, the glass's valence edge passes over one filled level for every 20 anions, which in oxides usually puts it 0.2 to 0.7 eV under the highest, and with nitrogen can put it further. Its conduction edge passes over up to as many empty levels that are spread over fewer than ten atoms.", "run_times": ["r²SCAN and HSE06 on the channel's crystal (8 atoms): 8 s on 16 vCPUs (Intel Xeon).", "melt, quench and vibrations of the glass with PET-MAD, 6 runs (105 atoms): 2,193 to 2,435 s each on 4 vCPUs (AMD EPYC).", "r²SCAN relaxation of the glass in the DFT code, 6 runs (105 atoms): 224 to 977 s each on 16 vCPUs (AMD EPYC, Intel Xeon).", "levels of the glass in the DFT code, once with HSE06 and twice with dielectric-dependent PBE0, 6 runs (105 atoms): 405 to 776 s each on 16 vCPUs (AMD EPYC, Intel Xeon).", "melt and quench of the insulator on the channel with PET-MAD, 10 runs (270 atoms): 1,029 to 2,276 s each on 16 vCPUs (AMD EPYC).", "r²SCAN relaxation of the stack in the DFT code, 10 runs (366 atoms): 193 to 1,001 s each on 16 vCPUs (AMD EPYC, Intel Xeon)."]}